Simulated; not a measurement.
{"formula": "Cs2Sn3Sb2S10", "space_group": "P2_1/c", "property": "electric field gradients and quadrupole couplings", "method": {"name": "r²SCAN+rVV10", "program": "dft", "known_error": "In our tests on 74 crystals, 83 quadrupole couplings of various elements lay typically 10% from the measured ones, and within 25% four times in five, though small ones can be far off."}, "notes": ["The gradients are for atoms at rest. Vzz is the tensor's principal value of largest size. A coupling is the size of eQVzz/h, for the isotope's tabulated quadrupole moment Q (Stone, IAEA, INDC(NDS)-0833, 2021). A site's number counts its element's sites in the structure's order.", "Spin–orbit coupling is left out, which can move the gradients at and beside Sn and Sb. In our tests it moved some heavy elements' by next to nothing, and Bi's in Bi₂Se₃ by over half.", "The remaining notes are on the crystal's structure and ground state.", "The gap in r²SCAN+rVV10 is typically 20 to 30% too narrow, by our tests."], "caution": "Some of these results are doubtful; see the notes after them.", "values": {"sites": {"Cs": {"Vzz_1e21_V_per_m2": -8.95, "asymmetry": 0.06, "isotope": "133Cs", "quadrupole_coupling_size_MHz": 0.742, "highest_NQR_line_MHz": 0.159}, "Sn1": {"Vzz_1e21_V_per_m2": 6.71, "asymmetry": 0.6}, "Sn2": {"Vzz_1e21_V_per_m2": 11.7, "asymmetry": 0.21}, "Sb": {"Vzz_1e21_V_per_m2": -26.9, "asymmetry": 0.35, "Vzz_axis": "at 50° to its shortest bond (to S)", "isotope": "121Sb", "quadrupole_coupling_size_MHz": 353, "highest_NQR_line_MHz": 104}, "S1": {"Vzz_1e21_V_per_m2": -14.6, "asymmetry": 0.71, "isotope": "33S", "quadrupole_coupling_size_MHz": 24.5, "highest_NQR_line_MHz": 13.3}, "S2": {"Vzz_1e21_V_per_m2": -14.0, "asymmetry": 0.79, "isotope": "33S", "quadrupole_coupling_size_MHz": 23.4, "highest_NQR_line_MHz": 12.9}, "S3": {"Vzz_1e21_V_per_m2": 9.31, "asymmetry": 0.36, "isotope": "33S", "quadrupole_coupling_size_MHz": 15.6, "highest_NQR_line_MHz": 7.98}, "S4": {"Vzz_1e21_V_per_m2": -14.1, "asymmetry": 0.63, "isotope": "33S", "quadrupole_coupling_size_MHz": 23.7, "highest_NQR_line_MHz": 12.6}, "S5": {"Vzz_1e21_V_per_m2": -11.8, "asymmetry": 0.94, "isotope": "33S", "quadrupole_coupling_size_MHz": 19.7, "highest_NQR_line_MHz": 11.2}}}, "structure": {"cell": {"a": 7.009, "b": 13.501, "c": 12.037, "beta": 120.37}, "sites": [["Cs", "4e", 0.0345, 0.1634, 0.6514], ["Sn", "2a", 0, 0, 0], ["Sn", "4e", 0.3955, 0.0514, 0.344], ["Sb", "4e", 0.4934, 0.1461, 0.0934], ["S", "4e", 0.0038, 0.0617, 0.2037], ["S", "4e", 0.0962, 0.172, 0.958], ["S", "4e", 0.4269, 0.5271, 0.6346], ["S", "4e", 0.4292, 0.805, 0.6856], ["S", "4e", 0.4285, 0.1045, 0.5538]], "relaxed_in": "r²SCAN+rVV10", "starting_structure": "a calculated one from the Materials Project"}, "ground_state": {"method": "r²SCAN+rVV10", "program": "dft", "energy_above_hull_meV_per_atom": 0, "magnetic_order": "none"}, "notes_on_the_results": {"notes": ["By Löwdin's projections, Sb's p orbital along the axis of Vzz holds 0.99 electrons, and the two across it 0.72 each on average. These counts move charge from anions to cations, so they compare only between sites with like neighbours, and to about 0.03 electron. In our tests such counts followed large changes of a gradient, but not always those of about 10%.", "Where the asymmetry is near 1, Vzz's sign and axis say little."]}, "run_times": {"this_property": ["r²SCAN+rVV10 single point with electric field gradients (34 atoms, 54 k-points): 31 s on 16 vCPUs (AMD EPYC).", "r²SCAN+rVV10 single point (34 atoms, 54 k-points): 51 s on 16 vCPUs (AMD EPYC).", "Together these used 22 vCPU-minutes."]}}